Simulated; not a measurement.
{"formula": "CuWO4", "space_group": "P-1", "property": "magnetic ordering temperature, exchange couplings and magnons", "method": {"name": "r²SCAN+U (U = 3 eV on Cu and 3 eV on W) fit to collinear orders' energies, with a classical Monte Carlo", "program": "The DFT code and UppASD 6.0.2", "known_error": "Our tests had too few crystals with such spins to give its error."}, "notes": ["The couplings are from the energies of collinear orders, with the relaxed crystal held. 25 runs were made, in cells of up to 24 atoms. The k-meshes have 32 to 75 points.", "The magnons are from linear spin-wave theory without anisotropy.", "Without a U, this fit gave KCuF₃ five times its measured temperature, so with spins on Cu its temperatures may be far too high.", "The Curie–Weiss temperature is much rougher than an ordering temperature, and can have the wrong sign where couplings compete.", "A coupling's neighbours are the number of such pairs that an atom of its first site has, on average.", "With the same couplings, quantum spins S would have mean-field and Curie–Weiss temperatures (S + 1)/S times as large as these classical ones.", "With a U the couplings and magnons may still be too strong. Classical spins order too low, which can hide that in the temperature.", "The values leave out spin–orbit coupling.", "The remaining notes are on the crystal's structure and ground state.", "A crystal with this formula and space group has been made, but this one began from another, predicted structure, and needn't have the same arrangement of atoms.", "In our tests on ten oxides and oxychlorides of divalent Cu, the gap in r²SCAN with a U missed measured ones by 0.4 eV on average, and was from 1.0 too narrow to 0.4 too wide.", "r²SCAN+U can choose the wrong magnetic order, or give one to a crystal that really has none."], "structure": {"cell": {"a": 5.143, "b": 5.395, "c": 5.814, "alpha": 113.99, "beta": 91.83, "gamma": 96.52}, "sites": [["Cu", "2i", 0.2357, 0.0468, 0.1524], ["W", "2i", 0.2412, 0.4572, 0.8061], ["O", "2i", 0.0847, 0.7233, 0.204], ["O", "2i", 0.1594, 0.7732, 0.7981], ["O", "2i", 0.3333, 0.2657, 0.5053], ["O", "2i", 0.4021, 0.308, 0.0281]], "relaxed_in": "r²SCAN+U (U = 3 eV on Cu and 3 eV on W)", "starting_structure": "a calculated one from the Open Quantum Materials Database"}, "values": {"neel_temperature_K": 15, "mean_field_temperature_K": 30, "curie_weiss_temperature_K": -26, "model_keeps_the_order": true, "magnon_bandwidth_meV": 15, "fastest_magnon_speed_km_per_s": 8.1, "slowest_magnon_speed_km_per_s": 2.2, "mean_spins_with_what_they_induce_μB": {"Cu": 1.0}, "chief_couplings": [{"pair": "Cu–Cu", "distance_Å": 2.83, "neighbours": 1, "spins": "parallel", "J_meV": 0.17}, {"pair": "Cu–Cu", "distance_Å": 3.27, "neighbours": 1, "spins": "parallel", "J_meV": -0.03}, {"pair": "Cu–Cu", "distance_Å": 4.95, "neighbours": 1, "spins": "parallel", "J_meV": 0.35}, {"pair": "Cu–Cu", "distance_Å": 5.14, "neighbours": 2, "spins": "parallel", "J_meV": -0.06}, {"pair": "Cu–Cu", "distance_Å": 5.28, "neighbours": 1, "spins": "opposed", "J_meV": -0.08}, {"pair": "Cu–Cu", "distance_Å": 5.4, "neighbours": 2, "spins": "opposed", "J_meV": -0.63}, {"pair": "Cu–Cu", "distance_Å": 5.64, "neighbours": 1, "spins": "opposed", "J_meV": -0.16}, {"pair": "Cu–Cu", "distance_Å": 5.78, "neighbours": 1, "spins": "opposed", "J_meV": -0.04}, {"pair": "Cu–Cu", "distance_Å": 5.81, "neighbours": 2, "spins": "parallel", "J_meV": 0.08}, {"pair": "Cu–Cu", "distance_Å": 6.12, "neighbours": 2, "spins": "opposed", "J_meV": -0.24}, {"pair": "Cu–Cu", "distance_Å": 6.23, "neighbours": 1, "spins": "opposed", "J_meV": -4.76}, {"pair": "Cu–Cu", "distance_Å": 7.02, "neighbours": 2, "spins": "opposed", "J_meV": -0.19}]}, "measured": ["Measured: Néel temperature 23 K."], "ground_state": {"method": "r²SCAN+U", "program": "dft", "energy_above_hull_meV_per_atom": 47, "magnetic_order": "antiferromagnetic"}, "notes_on_the_results": {"notes": ["They are fitted to E = −Σ J e·e over pairs of unit vectors, so a positive J favours parallel spins. There are 14 couplings, out to 7.5 Å, which take in those of longer bonds. Of the couplings, 2 are too small to tell from none, and taken as none. The fit has no separate term for 2 bonds within that reach. The fit misses the energies by 0.02 meV per spin, where those energies span 7.2 meV per spin.", "All of one atom's couplings add up to: Cu +7.67 meV. In such a sum each counts as positive where it favours this order. In the model, parallel spins lie 7.2 meV per spin above this order, with the structure held.", "In the model this order is stable against every small turn, so no spiral, canting or other order lies lower.", "The remaining notes are on the crystal's structure and ground state.", "The crystal lies 47 meV per atom above another structure of this formula, a measured one (COD 2101692) in space group P-1 too but with its atoms arranged differently."]}, "run_times": {"this_property": ["r²SCAN+U single point, 23 runs (24 atoms, spin-polarised): from 10 s to 20 s (both of those: 36 k-points) on 16 vCPUs (AMD EPYC), summing to 4.8 min.", "r²SCAN+U single point, 2 runs (12 atoms, 75 k-points, spin-polarised): 14 to 24 s each on 4 vCPUs (AMD EPYC).", "UppASD, classical Heisenberg Monte Carlo temperature scan with the model's ground state and spin waves (4 spins and 34 couplings per cell, supercells of some thousands of spins): 20 s on 16 vCPUs (AMD EPYC).", "Together these used 84 vCPU-minutes."]}}